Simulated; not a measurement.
{"formula": "Mg6Au10Zn", "space_group": "P-31m", "property": "relaxed structure and formation energy", "method": {"name": "r²SCAN", "program": "dft", "known_error": "On alloys and other crystals with few anions or none in our tests, it missed measured formation enthalpies by 0.05 eV per atom and volumes by 1.5% on average. Its competing phases and elements may have used any of our builds. Put on one zero, their energies agreed within 0.13 meV per atom in nine of ten, but about one magnetic run in fifty ended in another state."}, "notes": ["A learned potential took the relaxation's first steps, and DFT finished it. No distortion of lower symmetry was looked for, except any that an order of spins or orbitals brings, so the crystal may be unstable against one.", "The values with spin–orbit coupling rest on a further run, with no atom moved. All the others leave it out.", "The hull is built from a list of measured and predicted phases of these elements, in the same method. Most of those were relaxed by a learned potential and then loosely by DFT, which in a few left the potential's cell as it was.", "In our tests the cohesive energies of 22 transition metals missed by 0.4 eV per atom on average, and a compound carries its elements' errors in proportion.", "The states at the Fermi level are averaged over about 0.1 eV.", "A label such as Au1 counts that element's sites, in the structure's order.", "The formation energy is relative to hcp Mg, fcc Au and hcp Zn.", "Our list of phases has no other structure of this formula, so none was compared."], "structure": {"cell": {"a": 7.967, "c": 5.473}, "sites": [["Mg", "6k", 0.3734, 0, 0.2141], ["Au", "2c", "1/3", "2/3", 0], ["Au", "2d", "1/3", "2/3", 0.5], ["Au", "6k", 0.2747, 0, 0.6995], ["Zn", "1a", 0, 0, 0]], "relaxed_in": "r²SCAN", "before_relaxation": {"source": "a calculated one from the Alexandria database", "space_group": "P-31m", "cell": {"a": 8.043, "c": 5.535}, "sites": [["Mg", "6k", 0.3722, 0, 0.2149], ["Au", "2c", "1/3", "2/3", 0], ["Au", "2d", "1/3", "2/3", 0.5], ["Au", "6k", 0.2775, 0, 0.7021], ["Zn", "1a", 0, 0, 0]]}}, "values": {"formation_energy_eV_per_atom": -0.424, "energy_above_hull_meV_per_atom": 75, "cohesive_energy_eV_per_atom": 3.13, "band_gap_eV": 0.0, "states_at_fermi_level_per_eV_per_atom": 0.33, "unenhanced_sommerfeld_coefficient_mJ_per_K2_per_mol_of_atoms": 0.78, "density_g_per_cm3": 12.04, "volume_Å3_per_atom": 17.7, "magnetic_order": "none", "formation_energy_with_spin_orbit_eV_per_atom": -0.425, "band_gap_with_spin_orbit_eV": 0.0, "states_at_fermi_level_with_spin_orbit_per_eV_per_atom": 0.34, "dimensions_of_bonding": 3, "is_polar": false, "nearest_neighbours_Å": {"Mg–Au": 2.71, "Au–Au": 2.74, "Au–Zn": 2.74}, "neighbours": {"Mg": "9 Au at 2.71 to 2.96 Å, 1 Mg at 3.09 Å and 1 Zn at 3.20 Å", "Au1": "2 Au at 2.74 Å and 6 Mg at 2.77 Å", "Au2": "8 Au (2 at 2.74 and 6 at 3.12 Å) and 6 Mg at 2.96 Å", "Au3": "5 Mg at 2.71 to 2.92 Å, 1 Zn at 2.74 Å and 4 Au (2 at 3.09 and 2 at 3.12 Å)", "Zn": "6 Au at 2.74 Å and 6 Mg at 3.20 Å"}, "lowest_mixture_of_other_formulas": [{"formula": "Mg2Au3", "space_group": "I4/mmm", "share_of_atoms": 0.686, "formation_energy_eV_per_atom": -0.533, "structure_is_from": "Alexandria"}, {"formula": "MgAu2Zn", "space_group": "P6_3/mmc", "share_of_atoms": 0.235, "formation_energy_eV_per_atom": -0.431, "structure_is_from": "OQMD"}, {"formula": "MgAu3", "space_group": "Cmcm", "share_of_atoms": 0.078, "formation_energy_eV_per_atom": -0.408, "structure_is_from": "the Materials Project"}], "energy_above_that_mixture_meV_per_atom": 75}, "notes_on_the_results": {"notes": ["No lower state came from starting with parallel spins."]}, "run_times": {"relaxation_and_ground_state": ["The learned potential PET-MAD, first guess at the structure, which DFT may not use (17 atoms): 18 s on 4 vCPUs (AMD EPYC).", "r²SCAN single point, 2 runs (17 atoms): 25 s (175 k-points, light settings) and 29 s (45 k-points, spin-polarised) on 4 vCPUs (Intel Xeon).", "r²SCAN single point, 3 runs (17 atoms): from 6 s to 9 s (both of those: 175 k-points, spin-polarised, light settings) on 16 vCPUs, summing to 23 s.", "r²SCAN relaxation, 2 runs (17 atoms, 5 steps): 15 s (175 k-points) and 26 s (324 k-points) on 16 vCPUs (Intel Xeon).", "r²SCAN single point with band energies (17 atoms, 175 k-points, bands at 95 k-points): 28 s on 16 vCPUs (Intel Xeon).", "r²SCAN single point with density of states (17 atoms, 81 k-points, 648-point k-mesh for the density of states): 33 s on 16 vCPUs (Intel Xeon).", "r²SCAN+SOC single point with density of states (17 atoms, 81 k-points, 648-point k-mesh for the density of states): 90 s on 16 vCPUs (Intel Xeon).", "Together these used 62 vCPU-minutes."]}}